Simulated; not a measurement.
{"formula": "Mg3AsN", "space_group": "P4/mbm", "property": "orbital make-up of the electronic states", "method": {"name": "r²SCAN, with Löwdin's projections of the states", "program": "our DFT code", "known_error": "In our tests on 61 crystals, our DFT code and VASP agreed within 0.05 eV on a centre and 1 point on a share nine times in ten, but another choice of orbitals often changes a share by 10 to 60% of itself, and typically moves a centre by 0.1 eV, or by 0.3 for an early metal's d and 0.7 for a metal's p."}, "notes": ["Our DFT code projects the states on free atoms' orbitals, made orthogonal by Löwdin's method, and our own script averages over energy, so counts and shares are approximate.", "A shell's centre is the mean energy of the middle 80% of its filled states, over all its element's atoms, and its marks are the means around their 10% and 90% points. Its count includes its share of the bonds, so a formally empty shell has one too.", "What a shell has below the lowest energy that is counted, as in the 2s bands of N, O and F, is left out, so its count can be short.", "Energies are from the valence-band top, and states are counted down to −12 eV, or −17 for As 4s. A shell may have gaps between its marks, so its centre is a mean and needn't be a level. Weight in a distant band can pull a mark far out, and the centre too.", "The shares of the highest filled and the lowest empty state are means over any states that are degenerate with them. Those within 0.3 eV can differ, since a flatter band nearby can outweigh that state.", "The remaining notes are on the crystal's structure and ground state.", "The gap in r²SCAN is typically 20 to 30% too narrow, by our tests."], "caution": "Some of these results are doubtful; see the notes after them.", "structure": {"cell": {"a": 5.942, "c": 4.213}, "sites": [["Mg", "2a", 0, 0, 0], ["Mg", "4h", 0.2289, 0.7289, 0.5], ["As", "2d", 0, 0.5, 0], ["N", "2b", 0, 0, 0.5]], "relaxed_in": "r²SCAN", "starting_structure": "a calculated one from the Open Quantum Materials Database"}, "values": {"filled_shells": {"As 4s": {"electrons_per_atom": 1.8, "centre_eV": -10.38, "lower_mark_eV": -10.7, "upper_mark_eV": -7.3}, "As 4p": {"electrons_per_atom": 5.0, "centre_eV": -2.15, "lower_mark_eV": -4.8, "upper_mark_eV": -0.6}, "N 2p": {"electrons_per_atom": 5.1, "centre_eV": -2.98, "lower_mark_eV": -4.7, "upper_mark_eV": -1.0}}, "shares_within_0.3_eV_of_the_valence_band_top_percent": {"As 4p": 66, "N 2p": 29, "the rest": 4}, "shares_within_0.3_eV_of_the_conduction_band_bottom_percent": {"As 4p": 1, "As 4s": 1, "N 2p": 1, "the rest": 97}, "shares_of_the_highest_filled_state_percent": {"As 4p": 69, "N 2p": 29, "the rest": 2}, "shares_of_the_lowest_empty_state_percent": {"the rest": 100}}, "ground_state": {"method": "r²SCAN", "program": "our DFT code", "energy_above_hull_meV_per_atom": 0, "magnetic_order": "none"}, "notes_on_the_results": {"notes": ["The rest of the states lies in shells that aren't named, such as most elements' outer s, or in no orbital, as between the atoms. At the conduction-band bottom it is so large that the named shells are a poor description. Most metals' empty p shells aren't projected on, so their neighbours' counts and shares take in part of that weight."]}, "run_times": {"this_property": ["Our DFT code, r²SCAN single point with density of states (10 atoms, 150 k-points, 1,300-point k-mesh for the density of states): 10 s on 16 vCPUs (AMD EPYC)."]}}